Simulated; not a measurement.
{"formula": "La3Ni13B2", "space_group": "P6/mmm", "property": "orbital make-up of the electronic states", "method": {"name": "r²SCAN, with Löwdin's projections of the states", "program": "our DFT code", "known_error": "In our tests on 61 crystals, our DFT code and VASP agreed within 0.05 eV on a centre and 1 point on a share nine times in ten, but another choice of orbitals often changes a share by 10 to 60% of itself, and typically moves a centre by 0.1 eV, or by 0.3 for an early metal's d and 0.7 for a metal's p."}, "notes": ["Our DFT code projects the states on free atoms' orbitals, made orthogonal by Löwdin's method, and our own script averages over energy, so counts and shares are approximate.", "A shell's centre is the mean energy of the middle 80% of its filled states, over all its element's atoms, and its marks are the means around their 10% and 90% points. Its count includes its share of the bonds, so a formally empty shell has one too.", "Energies are from the Fermi level, and states are counted down to −12 eV, or −17 for La 5d and B 2p. A shell may have gaps between its marks, so its centre is a mean and needn't be a level. Weight in a distant band can pull a mark far out, and the centre too.", "Densities of states are of both spins, and are converged to about 5%, except beside narrow peaks and in dips. Those at the Fermi level are averaged over about 0.1 eV, so beside a steep edge they take in its tail.", "The rest of the states lies in shells that aren't named, such as most elements' outer s, or in no orbital, as between the atoms. Most metals' empty p shells aren't projected on, so their neighbours' counts and shares take in part of that weight.", "The d shell of La is wide enough to take in part of the neighbours' states, so its weight in the filled states and at the Fermi level can be too high.", "The f shell of La is empty in the free atom, so its count is mixed in from other states, and its weight in the filled states and at the Fermi level depends much on the projection."], "caution": "The crystal's structure or ground state is in some doubt; see the notes after the results.", "structure": {"cell": {"a": 5.039, "c": 10.859}, "sites": [["La", "1a", 0, 0, 0], ["La", "2e", 0, 0, 0.3277], ["Ni", "3g", 0.5, 0, 0.5], ["Ni", "4h", "1/3", "2/3", 0.3192], ["Ni", "6i", 0.5, 0, 0.1319], ["B", "2c", "1/3", "2/3", 0]], "relaxed_in": "r²SCAN", "starting_structure": "a calculated one from the Materials Project"}, "values": {"filled_shells": {"La 5d": {"electrons_per_atom": 2.5, "centre_eV": -3.05, "lower_mark_eV": -6.2, "upper_mark_eV": -0.9}, "La 4f": {"electrons_per_atom": 0.3, "centre_eV": -2.02, "lower_mark_eV": -4.0, "upper_mark_eV": -0.6}, "Ni 3d": {"electrons_per_atom": 8.8, "centre_eV": -2.02, "lower_mark_eV": -3.6, "upper_mark_eV": -0.7}, "B 2p": {"electrons_per_atom": 2.7, "centre_eV": -4.32, "lower_mark_eV": -7.2, "upper_mark_eV": -1.3}}, "states_at_the_fermi_level_per_eV_per_atom": 0.47, "mean_states_per_eV_per_atom_in_ranges_from_the_fermi_level": {"−1.5 to 0 eV": 1.61, "−0.3 to 0 eV": 0.52, "0 to 0.3 eV": 0.63, "0 to 1.5 eV": 0.54}, "shares_at_the_fermi_level_percent": {"Ni 3d": 69, "La 5d": 9, "B 2p": 4, "La 4f": 1, "the rest": 16}, "states_at_the_fermi_level_per_eV_per_atom_of_its_element": {"La 5d": 0.27, "La 4f": 0.035, "Ni 3d": 0.45, "B 2p": 0.18}}, "ground_state": {"method": "r²SCAN", "program": "our DFT code", "energy_above_hull_meV_per_atom": 5, "magnetic_order": "antiferromagnetic", "kind_of_order_is_decided_in_this_method": false}, "notes_on_the_results": {"notes": ["Within 1.5 eV of the Fermi level the density of states, per eV and atom and averaged over about 0.1 eV, is highest (2.44) at −1.45 eV. Within 1.5 eV of the Fermi level it is lowest (0.30) at +0.85 eV.", "The remaining notes are on the crystal's structure and ground state.", "The magnetic order is undecided, since the lowest states are too close to rank with confidence. DFT often gives a metal weak moments that the real one lacks, so this one's may not be real."]}, "run_times": {"this_property": ["Our DFT code, r²SCAN single point with density of states (36 atoms, 192 k-points, 675-point k-mesh for the density of states, spin-polarised): 2.1 min on 16 vCPUs (AMD EPYC)."]}}